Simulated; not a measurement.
{"formula": "Ti3Se3S", "space_group": "P6_3/m", "property": "band gap", "method": {"name": "HSE06, without phonons or spin–orbit coupling", "program": "dft", "known_error": "In our tests HSE06 closed several narrow gaps, of up to 0.3 eV, and an optical one of 0.75 eV. A zero can also be false where the real crystal has a lower symmetry."}, "notes": ["The calculation keeps the crystal's symmetry, so it could miss a gap that needs orbitals or charges to order, or atoms to pair."], "structure": {"cell": {"a": 9.787, "c": 3.49}, "sites": [["Ti", "6h", 0.4954, 0.1389, 0.25], ["Se", "6h", 0.3499, 0.3036, 0.25], ["S", "2c", "1/3", "2/3", 0.25]], "relaxed_in": "r²SCAN", "starting_structure": "a calculated one, made by putting other elements into a structure from the Materials Project or the Crystallography Open Database and relaxing it with the learned potential PET-OMat"}, "values": {"band_gap_eV": 0.0}, "ground_state": {"method": "r²SCAN", "program": "dft", "energy_above_hull_meV_per_atom": 0, "band_gap_eV": 0.0, "magnetic_order": "none"}, "notes_on_the_results": {"notes": ["The valence and conduction bands overlap, by at least 0.46 eV."]}, "run_times": {"this_property": ["HSE06 single point with band energies (14 atoms, 72 k-points, bands at 6 k-points): 56 s on 16 vCPUs (AMD EPYC).", "HSE06 single point (14 atoms, 72 k-points): 29 s on 16 vCPUs (AMD EPYC).", "Together these used 23 vCPU-minutes."]}}